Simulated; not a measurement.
{"formula": "C15H12CoN6O3", "space_group": "P-1", "property": "band gap", "method": {"name": "HSE06, without phonons or spin–orbit coupling", "program": "dft", "known_error": "In our tests on 44 magnetic insulators of 3d metals, HSE06 missed the measured gap, mostly an edge of absorption, by 0.7 eV on average, and was usually too wide."}, "notes": ["The least direct gap is taken within one spin.", "Excitations within a partly filled d shell can absorb light far below this gap.", "Coordinates of k are in the reciprocal axes of the conventional cell.", "The remaining notes are on the crystal's structure and ground state.", "r²SCAN+rVV10 can choose the wrong magnetic order, or give one to a crystal that really has none."], "caution": "The crystal's structure or ground state is in some doubt; see the notes after the results.", "values": {"band_gap_eV": 3.08, "gap_type": "between opposite spins", "valence_top_at": "zone-boundary point k = (0, 0.5, 0.5)", "conduction_bottom_at": "zone-boundary point k = (0.5, 0, 0.5)", "least_direct_gap_eV": 3.13, "least_direct_gap_at": "zone-boundary point k = (0.5, 0, 0.5)"}, "structure": {"cell": {"a": 7.628, "b": 8.645, "c": 12.262, "alpha": 88.54, "beta": 82.25, "gamma": 87.67}, "sites": [["Co", "1a", 0, 0, 0], ["Co", "1g", 0, 0.5, 0.5], ["C", "2i", 0.032, 0.3635, 0.2635], ["C", "2i", 0.0842, 0.1523, 0.5755], ["C", "2i", 0.1271, 0.0175, 0.7423], ["C", "2i", 0.1628, 0.6967, 0.1024], ["C", "2i", 0.1549, 0.023, 0.6271], ["C", "2i", 0.2728, 0.9142, 0.5706], ["C", "2i", 0.3096, 0.2283, 0.9752], ["C", "2i", 0.3517, 0.9517, 0.2892], ["C", "2i", 0.3685, 0.8526, 0.4768], ["C", "2i", 0.3846, 0.4099, 0.3993], ["C", "2i", 0.3914, 0.7914, 0.5793], ["C", "2i", 0.4213, 0.8482, 0.3631], ["C", "2i", 0.4251, 0.6859, 0.7599], ["C", "2i", 0.4461, 0.2602, 0.6777], ["C", "2i", 0.4769, 0.6878, 0.646], ["O", "2i", 0.0668, 0.5445, 0.6529], ["O", "2i", 0.189, 0.8275, 0.0293], ["O", "2i", 0.1668, 0.1614, 0.0465], ["N", "2i", 0.0262, 0.2636, 0.5364], ["N", "2i", 0.1049, 0.0152, 0.8379], ["N", "2i", 0.266, 0.4877, 0.4386], ["N", "2i", 0.2962, 0.0375, 0.2267], ["N", "2i", 0.3334, 0.3492, 0.7088], ["N", "2i", 0.3758, 0.6875, 0.8536], ["H", "2i", 0.0762, 0.2567, 0.3022], ["H", "2i", 0.0678, 0.6193, 0.0754], ["H", "2i", 0.0509, 0.664, 0.7986], ["H", "2i", 0.155, 0.4749, 0.6826], ["H", "2i", 0.1484, 0.4233, 0.2242], ["H", "2i", 0.2129, 0.1195, 0.1133], ["H", "2i", 0.1129, 0.7384, 0.1842], ["H", "2i", 0.2891, 0.6332, 0.1053], ["H", "2i", 0.2598, 0.7884, 0.9615], ["H", "2i", 0.2546, 0.2859, 0.907], ["H", "2i", 0.3734, 0.312, 0.0204], ["H", "2i", 0.4075, 0.139, 0.9429]], "relaxed_in": "r²SCAN+rVV10", "starting_structure": "a measured one from the Crystallography Open Database"}, "ground_state": {"method": "r²SCAN+rVV10", "program": "dft", "energy_above_hull_meV_per_atom": 384, "band_gap_eV": 1.26, "magnetic_order": "ferromagnetic", "kind_of_order_is_decided_in_this_method": false}, "notes_on_the_results": {"notes": ["The valence top is in the majority spin, and the conduction bottom in the other.", "The remaining notes are on the crystal's structure and ground state.", "Its volume ends 6% smaller than in the measured structure from which it began. The calculation leaves out thermal and zero-point expansion.", "The magnetic order is undecided, since the lowest states are too close to rank with confidence. The spins lie 7.4 Å or more apart and hardly couple, so they would be paramagnetic at all but the lowest temperatures."]}, "run_times": {"this_property": ["HSE06 single point with band energies (74 atoms, 12 k-points, bands at 6 k-points, spin-polarised): 2.3 min on 32 vCPUs (AMD EPYC)."]}}